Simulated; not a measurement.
{"formula": "CuScOTe", "space_group": "P4/nmm", "property": "relaxed structure and formation energy", "method": {"name": "r²SCAN", "program": "dft", "known_error": "On compounds other than oxides and halides in our tests, it missed measured formation enthalpies by 0.06 eV per atom and volumes by 1.6% on average. Its competing phases and elements may have used any of our builds. Put on one zero, their energies agreed within 0.13 meV per atom in nine of ten, but about one magnetic run in fifty ended in another state."}, "notes": ["A learned potential took the relaxation's first steps, and DFT finished it. No distortion of lower symmetry was looked for, except any that an order of spins or orbitals brings, so the crystal may be unstable against one.", "The values with spin–orbit coupling rest on a further run, with no atom moved. All the others leave it out.", "The hull is built from a list of measured and predicted phases of these elements, in the same method. Most of those were relaxed by a learned potential and then loosely by DFT, which in a few left the potential's cell as it was.", "In our tests the cohesive energies of 22 transition metals missed by 0.4 eV per atom on average, and a compound carries its elements' errors in proportion.", "Our list of phases has no other structure of this formula, so none was compared.", "r²SCAN puts Cu's and Ag's filled d levels too high, so such a compound's gap is typically 0.6 to 1.1 eV too narrow, and can close."], "values": {"formation_energy_eV_per_atom": -1.835, "energy_above_hull_meV_per_atom": 100, "cohesive_energy_eV_per_atom": 5.09, "band_gap_eV": 0.76, "gap_is_direct": false, "least_direct_gap_eV": 1.14, "density_g_per_cm3": 6.22, "volume_Å3_per_atom": 16.81, "magnetic_order": "none", "formation_energy_with_spin_orbit_eV_per_atom": -1.83, "band_gap_with_spin_orbit_eV": 0.69, "least_direct_gap_with_spin_orbit_eV": 0.95, "dimensions_of_bonding": 3, "is_polar": false, "nearest_neighbours_Å": {"Sc–O": 2.12, "Cu–Te": 2.65}, "neighbours": {"Cu": "4 Te at 2.65 Å and 4 Cu at 2.68 Å [CuTe₄ tetrahedron, angles 91 to 119°]", "Sc": "4 O at 2.12 Å, 4 Te at 3.27 Å and 4 Sc at 3.29 Å [ScO₄Te₄ square antiprism; 1 more Te at 3.77 Å]", "O": "4 Sc at 2.12 Å", "Te": "4 Cu at 2.65 Å and 4 Sc at 3.27 Å"}, "lowest_mixture_of_other_formulas": [{"formula": "Sc2O3", "space_group": "Ia-3", "share_of_atoms": 0.417, "formation_energy_eV_per_atom": -3.857, "structure_is_from": "the Materials Project"}, {"formula": "Cu7Te4", "space_group": "P-3m1", "share_of_atoms": 0.344, "formation_energy_eV_per_atom": -0.081, "structure_is_from": "OQMD"}, {"formula": "Sc2Te3", "space_group": "Fddd", "share_of_atoms": 0.208, "formation_energy_eV_per_atom": -1.443, "structure_is_from": "the Materials Project"}, {"formula": "Cu", "share_of_atoms": 0.031}], "energy_above_that_mixture_meV_per_atom": 100}, "structure": {"origin_choice": 2, "cell": {"a": 3.794, "c": 9.343}, "sites": [["Cu", "2a", 0.75, 0.25, 0], ["Sc", "2c", 0.25, 0.25, 0.3984], ["O", "2b", 0.75, 0.25, 0.5], ["Te", "2c", 0.25, 0.25, 0.802]], "relaxed_in": "r²SCAN", "before_relaxation": {"source": "a calculated one from the Open Quantum Materials Database", "space_group": "P4/nmm", "origin_choice": 2, "cell": {"a": 3.804, "c": 9.285}, "sites": [["Cu", "2a", 0.75, 0.25, 0], ["Sc", "2c", 0.25, 0.25, 0.3967], ["O", "2b", 0.75, 0.25, 0.5], ["Te", "2c", 0.25, 0.25, 0.8006]]}}, "notes_on_the_results": {"notes": ["Through its 4 Te, Cu shares edges with 4 Cu and 4 Sc, and corners with 4 Cu (Cu–Te–Cu 91°) and 8 Sc. Through its 4 O and 4 Te, Sc shares faces with 4 Sc, edges with 4 Cu and 4 Sc, and corners with 8 Cu and 4 Sc.", "The formation energy is relative to fcc Cu, hcp Sc (ferromagnetic in r²SCAN, unlike the real metal; the moments lower that metal by about 40 meV per Sc atom), O₂ molecules and trigonal Te.", "No moments survive from a start with parallel spins.", "The band gap is indirect, from a point near k = (0.32, 0, 0) to a point near k = (0.45, 0.45, 0.02). The least direct gap lies at Γ. Here k is in the reciprocal axes of the conventional cell."]}, "run_times": {"relaxation_and_ground_state": ["The learned potential PET-MAD, first guess at the structure, which DFT may not use (8 atoms): 16 s on 4 vCPUs (AMD EPYC).", "r²SCAN single point, 4 runs (8 atoms): from 7 s (294 k-points) to 10 s (72 k-points, spin-polarised) on 4 vCPUs (AMD EPYC), summing to 33 s.", "r²SCAN relaxation (8 atoms, 128 k-points, 6 steps): 13 s on 4 vCPUs (AMD EPYC).", "r²SCAN single point with band energies, 4 runs (8 atoms, 192 k-points): from 7 s (bands at 17 k-points) to 13 s (bands at 103 k-points) on 4 vCPUs (AMD EPYC), summing to 38 s.", "r²SCAN+SOC single point with band energies (8 atoms, 100 k-points, bands at 13 k-points): 14 s on 4 vCPUs (AMD EPYC).", "Together these used 7.6 vCPU-minutes."]}}